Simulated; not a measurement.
{"formula": "Li3AgCl4", "space_group": "Pmn2_1", "property": "spin–orbit splittings at the band edges", "method": {"name": "r²SCAN with spin–orbit coupling", "program": "dft", "known_error": "In our tests on 11 semiconductors with no atom heavier than tellurium, r²SCAN's split-off energies were typically 5% under the measured ones (in Carrier and Wei, arXiv:cond-mat/0403409), while its gaps are usually too narrow, and its spin splittings have had only one test against measurement (Sakano et al., arXiv:1205.3005)."}, "notes": ["The bands, and so the gap, were made self-consistent with spin–orbit coupling, with no atom moved.", "Coordinates of k are in the reciprocal axes of the conventional cell.", "The remaining notes are on the crystal's structure and ground state.", "r²SCAN puts Cu's and Ag's filled d levels too high, so such a compound's gap is typically 1 to 2 eV too narrow, and can close."], "structure": {"cell": {"a": 7.956, "b": 6.863, "c": 6.401}, "sites": [["Li", "2a", 0, 0.1737, 0], ["Li", "4b", 0.2488, 0.6654, 0.0018], ["Ag", "2a", 0, 0.8348, 0.4991], ["Cl", "2a", 0, 0.1927, 0.6309], ["Cl", "2a", 0, 0.8396, 0.0925], ["Cl", "4b", 0.2341, 0.3435, 0.1326]], "relaxed_in": "r²SCAN", "starting_structure": "a calculated one from the Alexandria database"}, "values": {"r²SCAN_gap_without_the_coupling_eV": 4.15, "r²SCAN_gap_with_the_coupling_eV": 4.08, "valence_top_at": "near k = (0.17, 0.5, 0.5)", "conduction_bottom_at": "Γ", "valence_spin_splitting_meV": 37, "conduction_spin_splitting_meV": 0, "conduction_spin_splitting_coefficient_α_eV_Å": "under 0.05"}, "ground_state": {"method": "r²SCAN", "program": "dft", "energy_above_hull_meV_per_atom": 12, "magnetic_order": "none"}, "notes_on_the_results": {"notes": ["Without the coupling, neither edge is a threefold level that lies clear of the other bands, so no split-off energy is given.", "Spins at the valence edge: the next level's spin isn't opposed to the edge's. The edge and the nearest level with an opposed spin lie 37 meV apart. The edge lies 0.132 Å⁻¹ from the zone-boundary point k = (0, 0.5, 0.5), where time reversal makes them meet, and 17 meV higher than the band there. At that point the level is fourfold, or nearly, so no one linear coefficient describes it.", "Spins at the conduction edge: the band's two branches lie within 1 meV of each other. Near Γ they have no splitting that is linear in k, or one with a coefficient under 0.05 eV Å."]}, "run_times": {"this_property": ["r²SCAN+SOC single point with band energies (16 atoms, 36 k-points, with a search for the band edges over many further k-points): 39 s on 16 vCPUs (AMD EPYC)."]}}